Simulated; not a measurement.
{"fragment": "CH3NHC", "formula": "C2H4N", "face": "MnP-type RhSi(011)", "about": "Part of a network of reactions for the thermal atomic layer deposition of RhSi on itself. The slab was cut from the crystal at rev-vdW-DF2's lattice (a = 5.570, b = 3.107, c = 6.393 Å), and is 7.0 Å thick, with its lowest 50% of atoms held and Si outermost. In rev-vdW-DF2 it had the lowest surface energy of 38 endings of 9 low-index faces that aren't polar, each in its smallest cell, at chemical potentials midway between those of the film's equilibria with its two neighbouring solids. In rev-vdW-DF2's tests of this slab with Cl, CO and an adatom, a finer k-mesh than the energies' moved an energy of adsorption by up to 0.02 eV (1.2%), and more held layers by 0.05 eV (3.8%), where the percentages are of those energies' mean size. The film is taken to be this form of the crystal, though it may grow in another, or be amorphous.", "method": "Plane-wave PAW DFT. rev-vdW-DF2 made the structures and vibrations, from starts that learned potentials proposed, and r²SCAN+rVV10, optB88-vdW and RPBE are single points on those structures. optB88-vdW is close kin to rev-vdW-DF2, so their agreement shows little, and RPBE has no dispersion, so it binds large fragments too weakly. A star marks what is adsorbed. Each fragment is alone in its cell on a clean face, where a film that grows is crowded and rough. Energies are electronic, with no zero-point energy unless they say so. The slab is Rh48Si48, with its lowest 48 atoms held, in a cell of 1.58 nm² by 25 Å, with a dipole correction. Its k-mesh is 2×2 shifted for structures and 2×2 shifted for energies, which are extrapolated from a Gaussian smearing of 0.2 eV. Each energy had a search for lower electronic states. rev-vdW-DF2's also tested for a magnet, and the other methods have spin only where it found one. Free molecules and solids were relaxed in rev-vdW-DF2 too, in cells and meshes of their own, and each method has one cutoff for them and the slab. Atoms count as bonded within 1.22 times the sum of their covalent radii plus 0.1 Å, and hollows of different stacking aren't told apart. Wavenumbers are with the slab held still, so by the reduced mass the stretch of a bond to one of its atoms is too low, by up to about half where that atom is much the lighter.", "search": "The learned potential PET-MAD relaxed 112 starts, which were made by docking it at random sites. It then tried 64 changes to the lowest. Another learned potential relaxed 144 more starts. DFT relaxed 5 of the proposed structures.", "known_errors": ["Against 9 binding energies of H, O and small molecules on Ru, Rh and Ir, derived from measurements, the mean absolute error was 0.33 eV (29% of the mean size) in rev-vdW-DF2, 0.49 (43%) in r²SCAN+rVV10, 0.33 (29%) in optB88-vdW and 0.29 (25%) in RPBE. In rev-vdW-DF2, all of them were too strong. RPBE's error is mostly that of NH₃ and two alkanes, which it binds too weakly or not at all. In rev-vdW-DF2, 7 differences between them of over 0.2 eV (0.61 on average) were 25% off, and 100% had the right sign. So rev-vdW-DF2 missed our pass mark (0.2 eV and 25%, with differences under 50% off and 85% right in sign). Trends between faces are barely tested. No measured case had a halogen, a precursor or a large ligand, or was on Mo or a compound.", "A random 75 early fragments were searched again, about three times as hard and from another seed. In rev-vdW-DF2 that found a state over 0.1 eV lower (3% of a mean formation energy) in 6 of them, by at most 0.8 eV. The larger ones among them had had about 50 to 65 starts on PET-MAD, where later ones have 112."], "first_starts_that_became_something_else_on_PET-MAD": {"CH3NC* + H*": 1}, "formation_energy_eV": {"reaction": "2 CH4(g) + NH3(g) → CH3NHC* + 3.5 H2(g)", "rev-vdW-DF2": 2.59, "r²SCAN+rVV10": 2.88, "optB88-vdW": 2.56, "RPBE": 3.55, "range": "0.99 eV, 34% of their mean size (0.32 eV without RPBE)", "signs": "agree"}, "in_rev-vdW-DF2": {"bonded": "C to 1 Rh and 1 Si", "bonds_to_the_slab_Å": {"C1–Si(s)": [1.85], "C1–Rh(s)": [2.02]}, "own_bonds_Å": {"C1–N2": 1.3, "N2–H3": 1.02, "N2–C4": 1.46, "C4–H5": 1.1, "C4–H6": 1.1, "C4–H7": 1.1}, "bader_charge_e": -0.5, "bader_charges_e": {"C1": -0.18, "N2": -1.14, "H3": 0.4, "C4": 0.31, "H5": 0.04, "H6": 0.06, "H7": 0.03}, "work_function_eV": {"clean": 4.84, "with_it": 4.11}, "d_band_centre_of_the_bonded_atoms_when_clean_eV": -2.06, "largest_move_of_a_slab_atom_Å": 0.24, "wavenumbers_cm-1": "65 72 121 190 281 392 395 619 687 975 1088 1126 1364 1399 1418 1431 1540 2922 2998 3043 3390", "poses_and_their_eV_above_it_on_the_structures_mesh": [["C to 1 Rh and 1 Si", 0.0], ["C to 1 Rh and 1 Si", 0.03], ["C to 1 Rh and 1 Si", 0.08], ["C to 2 Rh and 1 Si", 0.23], ["C to 2 Rh", 0.24]], "structure_Å": "C1 0.00 0.00 1.14; N2 0.51 0.08 2.33; H3 0.00 -0.35 3.11; C4 1.82 0.64 2.67; H5 2.61 -0.11 2.49; H6 2.02 1.51 2.02; H7 1.83 0.95 3.72; Rh(s) 0.51 0.69 -0.69; Si(s) -1.51 -0.52 0.21"}, "run_times": ["a search for a fragment's poses with the learned potential PET-MAD (103 atoms): 578 s on 16 vCPUs (Intel Xeon).", "relaxations with a learned potential, and not DFT (103 atoms): 19 s on one shared H100.", "rev-vdW-DF2 relaxation of a slab, 6 runs (96 to 103 atoms): 34 to 615 s each on 16 vCPUs (AMD EPYC, Intel Xeon).", "rev-vdW-DF2 single point on a slab, with a search for lower electronic states, 3 runs (96 to 103 atoms): 30 to 448 s each on 16 vCPUs (AMD EPYC, Intel Xeon).", "r²SCAN+rVV10 single point on a slab, with a search for lower electronic states, 2 runs (96 to 103 atoms): 138 to 167 s each on 16 vCPUs (AMD EPYC).", "optB88-vdW single point on a slab, with a search for lower electronic states, 2 runs (96 to 103 atoms): 26 to 46 s each on 16 vCPUs (AMD EPYC).", "RPBE single point on a slab, with a search for lower electronic states, 2 runs (96 to 103 atoms): 19 to 41 s each on 16 vCPUs (AMD EPYC).", "rev-vdW-DF2 force constants of an adsorbate by finite differences in the DFT code, 2 runs (103 atoms): 429 to 1,105 s each on 16 vCPUs (AMD EPYC, Intel Xeon)."]}